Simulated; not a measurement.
{"formula": "Ga2GeO5", "space_group": "Cmcm", "property": "point defect", "of": {"defect": "interstitial H"}, "method": {"name": "DD-RSH-CAM supercell at one k-point, with the atoms held where r²SCAN left them after a search in PBEsol, and corrected for its size", "program": "VASP 6.6.1, with our DFT code for the band gap and the permittivities, and pydefect 0.10.1 for the correction", "known_error": "Hydrogen's levels were 0.13 eV from measured ones on average in eight semiconductors, though in wide gaps it came out deep where a shallow state is also seen."}, "notes": ["Charges from +1 to −1 were calculated, in a supercell of 80 atoms whose images lie 9.6 Å apart. There, at one mean-value k-point, away from Γ, VASP relaxed eleven defect structures with PBEsol, and then, with r²SCAN, the best at each charge that the defect held. A relaxation stops, often at its first step in the second functional, once it is predicted to gain under 4 meV more in the first or 8 meV in the second, and that gain is counted. One that runs out of steps may have up to 50 meV left. The size correction (after Kumagai and Oba) uses a static permittivity of 10 to 36 by axis.", "Only its likeliest places were calculated, so a lower one may have been missed. Only the nearest neighbours are listed, so longer bonds may be left out.", "In our tests on nine oxides of Zn, Cd or main-group metals, DD-RSH-CAM's gap was always wider than the measured one, by 0.7 eV on average. So this gap may be too wide, and levels may lie nearer one edge or both than is given.", "The remaining notes are on the crystal's structure and ground state.", "The gap in r²SCAN is typically 20 to 30% too narrow, by our tests."], "values": {"host_band_gap_eV": 6.11, "stable_charges": [1, -1], "transition_levels": [{"charges": "+1/-1", "above_valence_band_eV": 5.62, "below_conduction_band_eV": 0.49}]}, "structure": {"cell": {"a": 3.65, "b": 9.767, "c": 9.594}, "sites": [["Ga", "8f", 0, 0.133, 0.0678], ["Ge", "4c", 0, 0.8149, 0.25], ["O", "4c", 0, 0.2566, 0.25], ["O", "8f", 0, 0.0549, 0.6157], ["O", "8f", 0, 0.3112, 0.589]], "relaxed_in": "r²SCAN", "starting_structure": "a calculated one from the Alexandria database"}, "ground_state": {"method": "r²SCAN", "program": "our DFT code", "energy_above_hull_meV_per_atom": 56, "magnetic_order": "none"}, "notes_on_the_results": {"notes": ["VASP then ran DD-RSH-CAM on three of the defect's structures and on the perfect cell, with the atoms held. Those are the states that were stable in r²SCAN or might become so, and the hybrid hasn't tested any other charge. The valence-band top is the perfect cell's highest level, moved by r²SCAN's step from its k-point to the true top, and the gap of 6.1 eV is DD-RSH-CAM's by our DFT code. DD-RSH-CAM's share of exact exchange falls from 100% at short range to 27% at long range, which is the inverse of the crystal's electronic permittivity, and is half way between at 0.3 Å.", "As the Fermi level rises through the gap, the defect's charge goes from +1 to −1. (+1/−1) lies 5.62 eV above the valence-band top and 0.49 eV below the conduction-band bottom. It takes more than one electron at once (negative U), and there the charge 0 lies 0.47 eV higher by a hydrogen-like estimate.", "Counting from the valence-band top, the study from r²SCAN's energies, in HSE06's gap of 4.5 eV, has (+1/−1) at 4.34 eV. That puts (+1/−1) 0.21 eV below HSE06's conduction-band bottom.", "At a charge of +1, it has 1 O at 1.00 Å. At a charge of −1, it has 2 Ga at 1.63 Å, and one O atom has moved 0.9 Å away from it."]}, "run_times": {"this_property": ["Our DFT code, r²SCAN DFPT permittivity and Born charges with their ground state (16 atoms, 81 k-points, further k-points of its own for the field's response): 11 s on 16 vCPUs (AMD EPYC).", "Our DFT code, RPA@r²SCAN dielectric matrix at one q-point with its ground state (16 atoms, 5 k-points, 713 empty bands, 150 eV screening cutoff): 18 s on 16 vCPUs (Intel Xeon).", "Our DFT code, DD-RSH-CAM single point (16 atoms, 30 k-points): 26 s on 16 vCPUs (AMD EPYC).", "Our DFT code, DD-RSH-CAM's screened stand-in single point with band energies (16 atoms, 30 k-points, bands at 3 k-points): 50 s on 16 vCPUs (Intel Xeon).", "Our DFT code, r²SCAN single point (16 atoms, 81 k-points): 7 s on 4 vCPUs (AMD EPYC).", "Our DFT code, HSE06 single point with band energies (16 atoms, 30 k-points, bands at 3 k-points): 43 s on 16 vCPUs (AMD EPYC).", "Our DFT code, r²SCAN single point with band energies (16 atoms, 108 k-points, bands at 4 k-points): 9 s on 4 vCPUs (AMD EPYC).", "Our DFT code, r²SCAN DFPT Γ-point phonons, permittivity and Born charges with their ground state (16 atoms, 81 k-points, further k-points of its own for the field's response): 37 s on 16 vCPUs (AMD EPYC).", "pydefect, finite-size charge corrections, 16 runs: 3 to 5 s each on 4 vCPUs (AMD EPYC), summing to 53 s.", "Its runs, timed or not, include those on the perfect crystal, and the semilocal search for the defect's structures."]}}